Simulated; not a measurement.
{"formula": "BaAl(BO3)F2", "space_group": "P-62c", "property": "vacancy", "of": {"defect": "Al vacancy", "charge": 0}, "method": {"name": "r²SCAN supercell, relaxed in a fixed cell", "program": "dft", "known_error": "In 25 pure metals the vacancy's energy was 0.3 eV from the measured one on average and up to 1.1 eV off, and five vacancies other than O's in compounds with a gap were 0.2 to 1.1 eV too low; no alloy or metallic compound was checked, and of magnetic compounds only two oxides, whose O vacancies were 0.3 and 0.9 eV too high."}, "notes": ["It is in a supercell of 112 atoms that repeats every 10.6 Å.", "In the compound the chemical potential of Al is at most its element's, and wherever it is lower, the vacancy costs less by as much.", "Only the neutral defect was calculated, though in a crystal with a gap a charged one may cost less.", "The remaining notes are on the crystal's structure and ground state.", "The gap in r²SCAN is typically 20 to 30% too narrow, by our tests."], "caution": "Some of these results are doubtful; see the notes after them.", "values": {"formation_energy_with_its_atom_put_in_its_element_eV": 12.85, "the_same_with_no_atom_moved_eV": 13.93, "element_as": "fcc Al (space group Fm-3m)", "change_of_net_moment_muB": 3.0}, "structure": {"cell": {"a": 4.887, "c": 9.373}, "sites": [["Ba", "2a", 0, 0, 0], ["Al", "2c", "1/3", "2/3", 0.25], ["B", "2d", "2/3", "1/3", 0.25], ["O", "6h", 0.3829, 0.0555, 0.25], ["F", "4f", "1/3", "2/3", 0.0538]], "relaxed_in": "r²SCAN", "starting_structure": "a measured one from the Crystallography Open Database"}, "ground_state": {"method": "r²SCAN", "program": "dft", "energy_above_hull_meV_per_atom": 0, "magnetic_order": "none"}, "notes_on_the_results": {"notes": ["Relaxing moves the nearest atoms: 3 O by 0.21 Å outwards; 2 F by 0.28 Å outwards.", "The crystal's gap in r²SCAN is 7.20 eV, and the vacancy leaves 3.0 empty states in it, about 1.4 eV above the valence band.", "Many real oxides, nitrides and halides trap a hole on one or two anions beside a cation's vacancy, and a functional without exact exchange tends to spread it. So such a vacancy's empty levels may lie much deeper in the gap, and nothing here shows that it is a shallow acceptor.", "A learned potential (PET-OMat) gave DFT its first guess. It also pushed the atoms around this vacancy to look for other minima, and the lowest that it reached in that way led DFT to a higher form. Five further starting structures for DFT had a new bond between two of the vacancy's anions, or one anion moved into the empty site. Those gave no clearly lower form. Also relaxed: the same site from a pushed guess, 0.50 eV higher (its largest move is O's 1.58 Å, its shortest new contact is O–O at 1.49 Å and its highest filled level lies about 0.4 eV above the valence band); the same site from a starting structure with bonded anions, 0.91 eV higher (its largest move is F's 1.28 Å, its shortest new contact is F–O at 1.45 Å and its highest filled level lies about 1.2 eV above the valence band).", "The remaining notes are on the crystal's structure and ground state.", "The crystal's relaxation began in space group P-6 with 16 atoms in the primitive cell, and ended within 0.03 Å of the higher symmetry of space group P-62c."]}, "run_times": {"this_property": ["The learned potential PET-OMat, relaxations of a supercell with a vacancy (111 atoms, 1 defect position): 3.7 min on 16 vCPUs (AMD EPYC).", "r²SCAN relaxation in a fixed cell, 15 runs (8 k-points): from 44 s (112 atoms, 5 steps) to 2.1 min (111 atoms, spin-polarised, 8 steps) on 16 vCPUs (AMD EPYC), summing to 24 min.", "r²SCAN single point, 20 runs (111 atoms, spin-polarised): from 40 s to 1.9 min (both of those: 8 k-points) on 16 vCPUs (AMD EPYC), summing to 22 min.", "r²SCAN single point, 2 runs (16 atoms): 16 s (56 k-points) and 21 s (84 k-points) on 4 vCPUs (AMD EPYC).", "Together these used 13 vCPU-hours.", "Its runs, timed or not, include those on the perfect crystal, but not any shared ones behind its element's energy."]}}